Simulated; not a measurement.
{"formula": "Hf2Pd2GaBi", "space_group": "I-42d", "property": "elastic stiffness", "method": {"name": "r²SCAN, from the stresses under strains of about 1% with the atoms relaxed, at 0 K", "program": "dft", "known_error": "In our tests of r²SCAN on semiconductors and insulators without moments, the bulk modulus was typically 6% from the measured one (167 crystals), and the shear modulus 4%, mostly too high (57). The strained cells have tetrahedra with Blöchl's correction."}, "notes": ["The constants are the independent ones, in Voigt's notation, with x along a and y in the plane of a and b.", "The first three moduli are a polycrystal's, as Hill's means of Reuss's and Voigt's bounds, and they give the sound speeds and the Debye temperature. The hydrostatic bulk modulus is a single crystal's, in the limit of zero pressure. The minimum conductivity is Cahill's estimate of what vibrations alone would carry in the same solid fully disordered, at high temperature, and isn't the crystal's.", "An elastically stable crystal can still have unstable vibrations.", "The values leave out spin–orbit coupling.", "The remaining notes are on the crystal's structure and ground state.", "Without spin–orbit coupling, the gap in r²SCAN of a compound of Pb, Bi or Po can be far wider than the real one, as it is in PbTe and Bi₂Te₃."], "structure": {"cell": {"a": 6.305, "c": 12.529}, "sites": [["Hf", "8c", 0, 0, 0.2428], ["Pd", "8d", 0.2382, 0.25, 0.125], ["Ga", "4a", 0, 0, 0], ["Bi", "4b", 0, 0, 0.5]], "relaxed_in": "r²SCAN", "starting_structure": "a calculated one from the Open Quantum Materials Database"}, "values": {"bulk_modulus_GPa": 127, "shear_modulus_GPa": 54.5, "young_modulus_GPa": 143, "poisson_ratio": 0.31, "elastically_stable": true, "elastic_constants_GPa": {"C11": 182, "C12": 102, "C13": 99.0, "C33": 182, "C44": 65.9, "C66": 66.2}, "density_g_per_cm3": 11.3, "hydrostatic_bulk_modulus_GPa": 127, "bulk_modulus_bounds_GPa": [127, 127], "shear_modulus_bounds_GPa": [53.0, 56.0], "universal_anisotropy_index": 0.28, "bulk_over_shear_modulus": 2.33, "young_moduli_along_x_y_z_GPa": [110, 110, 113], "linear_compressibilities_along_x_y_z_per_TPa": [2.6, 2.6, 2.67], "longitudinal_sound_speed_km_per_s": 4.2, "transverse_sound_speed_km_per_s": 2.19, "mean_sound_speed_km_per_s": 2.45, "debye_temperature_K": 266, "minimum_lattice_thermal_conductivity_W_per_m_K": 0.63}, "ground_state": {"method": "r²SCAN", "program": "dft", "energy_above_hull_meV_per_atom": 11, "magnetic_order": "none"}, "run_times": {"this_property": ["r²SCAN relaxation in a fixed cell for the elastic constants, 4 runs (12 atoms, 11×11×11 k-mesh): from 42 s (4 steps) to 1.9 min (5 steps) on 16 vCPUs (AMD EPYC), summing to 5.3 min."]}}